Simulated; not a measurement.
{"formula": "Ho2In", "space_group": "P6_3/mmc", "property": "Bader charges", "method": {"name": "r²SCAN, with Bader's analysis of the density", "program": "our DFT code", "known_error": "In our tests on ten compounds of lanthanides with 4f in the core, our DFT code's charge on the lanthanide was 0.03 to 0.08 e higher than VASP's, and no other element's differed by more."}, "notes": ["Sites are numbered by element in the order of the structure's list, and are given only where an element's atoms differ by 0.05 e or more.", "A Bader charge is not an oxidation state: in a salt it's usually smaller, and in an alloy it also counts how the atoms share the space.", "Our own script averages the atoms' charges, and gives any maximum of the density on a bond between two like atoms of a non-metal or metalloid to those atoms.", "Electrons between the atoms, as in an electride, count as an atom's unless the density has a maximum there.", "The remaining notes are on the crystal's structure and ground state.", "Ho is calculated as trivalent, with its 4f electrons held in the core, so their moment and levels are left out. Its PAW file is pslibrary's, regenerated with an added f projector that was set by agreement with VASP."], "caution": "The crystal's structure or ground state is in some doubt; see the notes after the results.", "values": {"mean_charges_e": {"Ho": 1.06, "In": -2.12}, "charges_of_unlike_sites_e": {"Ho1": 0.96, "Ho2": 1.15}, "mean_basin_volumes_Å3": {"Ho": 21.5, "In": 39.3}}, "structure": {"cell": {"a": 5.334, "c": 6.675}, "sites": [["Ho", "2a", 0, 0, 0], ["Ho", "2c", "1/3", "2/3", 0.25], ["In", "2d", "1/3", "2/3", 0.75]], "relaxed_in": "r²SCAN", "starting_structure": "a measured one from the Crystallography Open Database"}, "ground_state": {"method": "r²SCAN", "program": "our DFT code", "energy_above_hull_meV_per_atom": 0, "magnetic_order_without_4f_moments": "ferromagnetic", "kind_of_order_is_decided_in_this_method": false}, "notes_on_the_results": {"notes": ["The remaining notes are on the crystal's structure and ground state.", "An estimate puts this formula's other structure higher. It rests on a stored DFT result in VASP's r²SCAN, shifted by a fit to the scale of our DFT code's r²SCAN. Only the shift depends on a structure that a learned potential relaxed.", "The magnetic order is undecided, since the lowest states are too close to rank with confidence. DFT often gives a metal weak moments, outside its 4f shells, that the real one lacks, so this one's may not be real."]}, "run_times": {"this_property": ["Our DFT code, r²SCAN single point with Bader charges (6 atoms, 800 k-points, spin-polarised): 71 s on 4 vCPUs (AMD EPYC)."]}}